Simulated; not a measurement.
{"formula": "Y2CoAl", "space_group": "P4/mmm", "property": "electric field gradients and quadrupole couplings", "method": {"name": "r²SCAN", "program": "dft", "known_error": "In our tests on 74 crystals, none a known magnet or with a U, 83 quadrupole couplings lay typically 10% from the measured ones, but small ones can be far off, and in four salts with nearly degenerate d orbitals Fe's Mössbauer splittings were mostly 1.6 to 3 times too large."}, "notes": ["The gradients are for atoms at rest. Vzz is the tensor's principal value of largest size. A coupling is the size of eQVzz/h, for the isotope's tabulated quadrupole moment Q (Stone, IAEA, INDC(NDS)-0833, 2021).", "The gradients are those of the magnetic state, whose order, uneven filling of the orbitals or slight distortion can give a site a gradient or an asymmetry that the structure's symmetry forbids. Where it makes a site's atoms differ, the largest is given. An NQR line leaves out the hyperfine field of that order, which would split it.", "The remaining notes are on the crystal's structure and ground state.", "r²SCAN puts the magnetic metals Cr, Fe and Co too low in energy beside many of their compounds, so one that has been made can seem unstable, most of all where that element is among its competing phases.", "r²SCAN can give a metal moments that are too large, or that the real one lacks, and can choose the wrong order."], "caution": "Some of these results are doubtful; see the notes after them.", "values": {"sites": {"Y": {"Vzz_1e21_V_per_m2": 0.08, "asymmetry": 0.0}, "Co": {"Vzz_1e21_V_per_m2": 1.31, "asymmetry": 0.0, "isotope": "59Co", "quadrupole_coupling_size_MHz": 13.3, "highest_NQR_line_MHz": 2.84}, "Al": {"Vzz_1e21_V_per_m2": -1.12, "asymmetry": 0.0, "Vzz_axis": "along c", "isotope": "27Al", "quadrupole_coupling_size_MHz": 3.98, "highest_NQR_line_MHz": 1.19}}}, "structure": {"cell": {"a": 3.485, "c": 7.167}, "sites": [["Y", "2g", 0, 0, 0.2297], ["Co", "1c", 0.5, 0.5, 0], ["Al", "1d", 0.5, 0.5, 0.5]], "relaxed_in": "r²SCAN", "starting_structure": "a calculated one from the Alexandria database"}, "ground_state": {"method": "r²SCAN", "program": "dft", "energy_above_hull_meV_per_atom": 3, "magnetic_order": "antiferromagnetic"}, "notes_on_the_results": {"notes": ["By Löwdin's projections, Al's p orbital along the axis of Vzz holds 0.91 electrons, and the two across it 0.77 each on average. These counts move charge from anions to cations, so they compare only between sites with like neighbours, and to about 0.03 electron. In our tests an imbalance of under 0.2 electron followed the gradient poorly.", "At Y and Co, a coarser mesh of k-points may change the gradient by up to a quarter, or by 0.04 × 10²¹ V/m² where it is small."]}, "run_times": {"this_property": ["r²SCAN single point with electric field gradients, 2 runs (8 atoms, spin-polarised): 16 s (1,014 k-points) and 18 s (2,312 k-points) on 16 vCPUs (AMD EPYC).", "r²SCAN single point (8 atoms, 1,176 k-points, spin-polarised): 18 s on 16 vCPUs (AMD EPYC).", "Together these used 14 vCPU-minutes."]}}